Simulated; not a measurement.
{"formula": "La3Hg2", "space_group": "I4/mmm", "property": "plasma frequency and Fermi velocity", "method": {"name": "r²SCAN", "program": "The DFT code and BoltzTraP2 26.3.1", "known_error": "In our tests on 28 metals, its plasma frequencies missed the measured ones by 13% in the median and were mostly too high, most of all in the magnets Fe and FeSn, at 1.7 and 2.6 times the measured."}, "notes": ["BoltzTraP2 interpolated the bands from 302 irreducible k-points. The sums over the Fermi surface are at 300 K, without spin–orbit coupling. The plasma frequency is Drude's, unscreened. All electrons are taken to have one mean free path λ, which isn't calculated. Correlations that make electrons heavier are left out.", "These are the figures of the magnetic order that is given, and can change much with that order.", "The remaining notes are on the crystal's structure and ground state.", "r²SCAN can give a metal moments that are too large, or that the real one lacks, and can choose the wrong order."], "caution": "The crystal's structure or ground state is in some doubt; see the notes after the results.", "structure": {"cell": {"a": 3.918, "c": 20.48}, "sites": [["La", "2a", 0, 0, 0], ["La", "4e", 0, 0, 0.1866], ["Hg", "4e", 0, 0, 0.402]], "relaxed_in": "r²SCAN", "starting_structure": "a calculated one from the Alexandria database"}, "values": {"plasma_frequency_eV": 3.38, "rms_fermi_velocity_1e5_m_per_s": 3.92, "resistivity_times_mean_free_path_1e-16_ohm_m2": 18.2, "lowest_plasma_frequency_eV": 2.23, "highest_plasma_frequency_eV": 3.83, "resistivity_times_mean_free_path_along_best_axis_1e-16_ohm_m2": 14.6, "resistivity_times_mean_free_path_along_worst_axis_1e-16_ohm_m2": 35.7, "spin_polarisation_of_current_percent": -11}, "ground_state": {"method": "r²SCAN", "program": "dft", "energy_above_hull_meV_per_atom": 18, "magnetic_order": "ferromagnetic", "kind_of_order_is_decided_in_this_method": false}, "notes_on_the_results": {"notes": ["The plasma frequency is 3.83 eV in the ab plane and 2.23 along c, with a root mean square of 3.38.", "The resistivity times λ is 14.6 × 10⁻¹⁶ Ω m² in the ab plane and 35.7 along c, with a harmonic mean of 18.2.", "The mean plasma frequency is 2.25 eV for the majority spin and 2.52 eV for the minority spin, which add in squares. In these sums the two spins have 0.49 and 0.41 states per eV and atom, with root-mean-square velocities of 3.54 and 4.34 × 10⁵ m/s. With one relaxation time, the current's spin polarisation is 11%, in favour of the minority spin.", "The remaining notes are on the crystal's structure and ground state.", "The magnetic order is undecided, since the lowest states are too close to rank with confidence."]}, "run_times": {"this_property": ["r²SCAN single point with band energies (5 atoms, 675 k-points, bands at 65 k-points, spin-polarised): 23 s on 4 vCPUs (AMD EPYC).", "r²SCAN single point with band energies, 4 runs (5 atoms, 675 k-points, spin-polarised): from 10 s (bands at 157 k-points) to 57 s (bands at 320 k-points) on 16 vCPUs, summing to 94 s.", "BoltzTraP2, band interpolation and Boltzmann transport, 3 runs (5 atoms, 10 bands): from 5 s (65 irreducible k-points) to 8 s (157 irreducible k-points) on 4 vCPUs (AMD EPYC), summing to 20 s.", "Together these used 28 vCPU-minutes."]}}